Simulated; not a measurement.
{"formula": "Cu3SiO4", "space_group": "I-42m", "property": "dielectric response", "method": {"name": "PBEsol+U (U = 7 eV on Cu) perturbation theory, at 0 K, in its magnetic order", "program": "dft", "known_error": "In our tests of PBEsol on magnetic insulators, nearly all with a U, the electronic permittivity was typically 17% above the measured one (17 crystals, whose mean errors ran from 5 to 40%), and the static one typically 15% off, mostly too high, and at worst by about 43% (19, many measured at room temperature)."}, "notes": ["HSE06, or a U, can also open a gap in a crystal that is really a metal, and an insulator's response then doesn't apply to it.", "The remaining notes are on the crystal's structure and ground state.", "r²SCAN binds monovalent Cu in oxides too weakly against divalent Cu and the metal, by about 0.1 eV for each Cu atom in our test against measurement. So it makes Cu₂O unstable against CuO and Cu, though the real one is stable.", "Without a U, r²SCAN can turn an insulating oxide or halide with moments into a metal.", "r²SCAN can give a metal moments that are too large, or that the real one lacks, and can choose the wrong order."], "caution": "Some of these results are doubtful; see the notes after them.", "structure": {"cell": {"a": 4.44, "c": 8.912}, "sites": [["Cu", "2a", 0, 0, 0], ["Cu", "4d", 0, 0.5, 0.25], ["Si", "2b", 0, 0, 0.5], ["O", "8i", 0.2137, 0.2137, 0.3947]], "relaxed_in": "r²SCAN", "starting_structure": "a calculated one from the Open Quantum Materials Database"}, "values": {"static_permittivity": null, "electronic_permittivity": null, "ionic_permittivity": null, "refractive_index": null, "principal_refractive_indices": null, "birefringence": null, "reflectance_below_the_gap": null, "electronic_polarisability_Å3_per_formula_unit": null, "static_permittivity_tensor": null, "electronic_permittivity_tensor": null, "born_charges_e": null, "infrared_active_frequencies_cm-1": null, "permittivity_that_each_adds": null, "other_optical_frequencies_cm-1": null, "highest_polar_longitudinal_frequency_cm-1": null}, "ground_state": {"method": "r²SCAN", "program": "dft", "energy_above_hull_meV_per_atom": 144, "magnetic_order": "ferromagnetic", "kind_of_order_is_decided_in_this_method": false}, "notes_on_the_results": {"notes": ["In r²SCAN the gap is under 0.3 eV, so the crystal was relaxed again in PBEsol+U, with a U of 7 eV on Cu. These results are for that crystal, and the structure that is given is the one from which it began. The new cell is 1.1% larger, and its gap on the k-mesh is 0.23 eV.", "The numbers that follow are only as calculated, and are too unsure to count as results. In PBEsol+U the least direct gap is only 0.25 eV, under our limit of 0.3 eV, below which the response to a field may not be converged.", "Electronic permittivity ε∞, with the ions held: 7.26 in the plane of a and b and 7.17 along c, with a mean of 7.23. Well below the gap and above the vibrations, the mean gives a refractive index of 2.689, and the birefringence is 0.015, with the lower index for a field along c. The least direct gap is only 0.25 eV in PBEsol+U, whose gaps are usually too narrow, so the electronic permittivity and the figures that grow with it may be too large. In our tests r²SCAN's ε∞ was 7% above measurement in GaAs, but 29% in Cu₂O, whose band edge has d states.", "Born charges in e, as means over directions: Cu1 +2.40, Cu2 +1.21, Si +3.43 (principal values +2.29, +4.00 and +4.00), O −2.06 (principal values −2.92, −1.71 and −1.55).", "Static permittivity, with the ions free and the cell held: 13.8 in the plane of a and b and 32.9 along c, with a mean of 20.2. Of the 12.9 that the ions add to the mean permittivity, 7.52 comes from the vibration at 43 cm⁻¹ (kinetic energy 83% Cu) and 1.81 from that at 256 cm⁻¹ (52% O, 37% Cu and 11% Si). The polar vibrations' mean frequency, weighted by what each adds and taken over inverse squares, is 55 cm⁻¹.", "Optical vibrations at Γ, without the longitudinal shift, in cm⁻¹: 43*, 81* (×2), 103* (×2), 130, 253*, 256* (×2), 341* (×2), 346, 448, 451* (×2), 463, 482*, 811, 851* (×2), 862*. Those marked * are infrared-active. The lowest optical vibration's kinetic energy is 83% Cu, and the highest one's 60% O and 40% Si. With the field that a long polar wave brings, the highest frequency in any direction is 913 cm⁻¹.", "The crystal has no gap in r²SCAN, and a separate run found one of 0.63 eV in HSE06.", "The remaining notes are on the crystal's structure and ground state.", "The magnetic order is undecided, since the lowest states are too close to rank with confidence.", "The Cu ions lie on a symmetry axis and, by a rough count from the net moment, may have their d level partly filled, and no run started from a Jahn–Teller distortion that alternates from ion to ion. So r²SCAN could have missed a gap that needs such a distortion, or an order of the orbitals or charges."]}, "run_times": {"this_property": ["PBEsol+U single point, 6 runs (8 atoms, spin-polarised): from 4 s (75 k-points, light settings) to 13 s (512 k-points) on 4 vCPUs (AMD EPYC), summing to 46 s.", "PBEsol+U search for the lowest filling of the orbitals, 2 runs (8 atoms, 32 k-points, spin-polarised, light settings): 3 to 14 s each on 4 vCPUs (AMD EPYC).", "PBEsol+U relaxation (8 atoms, 432 k-points, spin-polarised, 7 steps): 22 s on 4 vCPUs (AMD EPYC).", "PBEsol+U single point with band energies, 2 runs (8 atoms, 400 k-points, spin-polarised): 8 s (bands at 10 k-points) and 20 s (bands at 114 k-points) on 4 vCPUs (AMD EPYC).", "PBEsol+U DFPT Γ-point phonons, permittivity and Born charges with their ground state (8 atoms, 400 k-points, further k-points of its own for the field's response, spin-polarised): 57 s on 16 vCPUs (AMD EPYC).", "PBEsol+U DFPT Γ-point phonons with their ground state (8 atoms, 2,025 k-points, spin-polarised): 2.2 min on 16 vCPUs (AMD EPYC).", "Together these used 58 vCPU-minutes."]}}